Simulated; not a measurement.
{"formula": "Sc2TaRu3", "space_group": "Cmmm", "property": "surface energy and work function", "of": {"face": "(1 3 0)", "termination": "half a plane of Ru, with Sc2Ta at 1.54 Å beneath it as cut"}, "method": {"name": "r²SCAN on a slab", "program": "dft", "known_error": "In our r²SCAN tests, work functions were 0.2 eV too low on average and up to 0.7 (37 faces of 16 crystals), and five elements' mean surface energies within 21% of measurement; compounds' are untested."}, "notes": ["The surface stress is rough: in our test on one face of a metal, it went from 0.8 to 1.9 N/m with the mesh and the thickness.", "The cut leaves half of one plane on each side, and a face that ends in a whole plane can have very different values.", "The cut breaks 33.1 Sc–Ru (2.76 to 2.82 Å), 9.9 Ru–Ru (3.11 to 3.16 Å), 6.6 Sc–Ta (3.20 Å), 6.6 Ta–Ru (2.76 Å) and 3.3 Sc–Sc (3.17 Å) bonds per nm², for the two new faces together.", "The slab is bare and stoichiometric. A learned potential (PET-OMat) chose its cut and starting positions, from which r²SCAN relaxed it. A reconstruction may have been missed, and no other thickness was tried.", "The values leave out spin–orbit coupling."], "caution": "The crystal's structure or ground state is in some doubt; see the notes after the results.", "values": {"surface_energy_J_per_m2": 2.48, "work_function_eV": 3.69, "tensile_surface_stress_averaged_over_directions_N_per_m": 0.9, "outer_atoms_move_out_from_slab_middle_A": {"Ru": -0.25}}, "structure": {"cell": {"a": 4.519, "b": 13.48, "c": 3.165}, "sites": [["Sc", "4i", 0, 0.3323, 0], ["Ta", "2a", 0, 0, 0], ["Ru", "2c", 0.5, 0, 0.5], ["Ru", "4j", 0, 0.1588, 0.5]], "relaxed_in": "r²SCAN", "starting_structure": "a calculated one from the Alexandria database", "slab": {"atoms": 60, "thickness_A": 15.9, "surface_cell": {"a": 6.33, "b": 9.56, "gamma": 90.0}}}, "ground_state": {"method": "r²SCAN", "program": "dft", "energy_above_hull_meV_per_atom": 6, "magnetic_order": "none"}, "notes_on_the_results": {"notes": ["Another cut of this face gives 2.61 J/m².", "The remaining notes are on the crystal's structure and ground state.", "The crystal lies 6 meV per atom above another structure of this formula, one built by analogy with a form of Sc₂VRu₃, in space group Cmmm too but with its atoms arranged differently."]}, "run_times": {"this_property": ["The learned potential PET-OMat, first guess at the structure, which DFT may not use (6 atoms): 9 s on 4 vCPUs (Intel Xeon).", "The learned potential PET-OMat, screening and relaxations of candidate slabs, 3 runs (at most 112 atoms): from 41 s (1 face) to 79 s (13 faces) on 16 vCPUs, summing to 3.3 min.", "r²SCAN relaxation in a fixed cell, 6 runs (cell with vacuum): from 11 s (12 atoms, 96 k-points, 4 steps) to 2.4 min (48 atoms, 36 k-points, 6 steps) on 16 vCPUs, summing to 9.7 min.", "r²SCAN single point (12 atoms, 216 k-points, cell with vacuum): 48 s on 4 vCPUs (Intel Xeon).", "r²SCAN single point, 10 runs: from 10 s (6 atoms, 2,160 k-points) to 2.8 min (48 atoms, 72 k-points, cell with vacuum) on 16 vCPUs, summing to 10 min.", "Together these used 6.2 vCPU-hours.", "These runs were for 6 cuts of its faces together."]}}